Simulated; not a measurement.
{"formula": "SrMgH4", "space_group": "Cmc2_1", "property": "orbital make-up of the electronic states", "method": {"name": "r²SCAN, with Löwdin's projections of the states", "program": "our DFT code", "known_error": "In our tests on 61 crystals, our DFT code and VASP agreed within 0.05 eV on a centre and 1 point on a share nine times in ten, but another choice of orbitals often changes a share by 10 to 60% of itself, and typically moves a centre by 0.1 eV, or by 0.3 for an early metal's d and 0.7 for a metal's p."}, "notes": ["Our DFT code projects the states on free atoms' orbitals, made orthogonal by Löwdin's method, and our own script averages over energy, so counts and shares are approximate.", "A shell's centre is the mean energy of the middle 80% of its filled states, over all its element's atoms, and its marks are the means around their 10% and 90% points. Its count includes its share of the bonds, so a formally empty shell has one too.", "Energies are from the valence-band top, and states are counted down to −12 eV. A shell may have gaps between its marks, so its centre is a mean and needn't be a level. Weight in a distant band can pull a mark far out, and the centre too.", "The shares of the highest filled and the lowest empty state are means over any states that are degenerate with them. Those within 0.3 eV can differ, since a flatter band nearby can outweigh that state.", "The rest of the states lies in shells that aren't named, such as most elements' outer s, or in no orbital, as between the atoms. Most metals' empty p shells aren't projected on, so their neighbours' counts and shares take in part of that weight.", "The empty d shell of Sr is projected on for the shares, and not for the counts.", "The d shell of Sr is wide enough to take in part of the neighbours' states, so its weight in the filled states can be too high.", "The remaining notes are on the crystal's structure and ground state.", "The gap in r²SCAN is typically 20 to 30% too narrow, by our tests."], "caution": "The crystal's structure or ground state is in some doubt; see the notes after the results.", "values": {"filled_shells": {"H 1s": {"electrons_per_atom": 1.7, "centre_eV": -2.28, "lower_mark_eV": -4.4, "upper_mark_eV": -0.9}}, "shares_within_0.3_eV_of_the_valence_band_top_percent": {"H 1s": 90, "Sr 4d": 7, "the rest": 3}, "shares_within_0.3_eV_of_the_conduction_band_bottom_percent": {"Sr 4d": 77, "H 1s": 5, "the rest": 18}, "shares_of_the_highest_filled_state_percent": {"H 1s": 94, "Sr 4d": 2, "the rest": 3}, "shares_of_the_lowest_empty_state_percent": {"Sr 4d": 77, "H 1s": 1, "the rest": 21}}, "structure": {"cell": {"a": 3.956, "b": 13.513, "c": 5.562}, "sites": [["Sr", "4a", 0, 0.1515, 0], ["Mg", "4a", 0, 0.4153, 0.0444], ["H", "4a", 0, 0.0752, 0.5733], ["H", "4a", 0, 0.3, 0.2464], ["H", "4a", 0, 0.3338, 0.7682], ["H", "4a", 0, 0.4616, 0.3858]], "relaxed_in": "r²SCAN", "starting_structure": "a calculated one from the Materials Project"}, "ground_state": {"method": "r²SCAN", "program": "our DFT code", "energy_above_hull_meV_per_atom": 0, "magnetic_order": "none"}, "notes_on_the_results": {"notes": ["The remaining notes are on the crystal's structure and ground state.", "Learned potentials relaxed some other structures of this formula and put them higher, and DFT didn't calculate them, so one may still be lower."]}, "run_times": {"this_property": ["Our DFT code, r²SCAN single point with density of states, 2 runs (12 atoms, 245 k-points, 2,250-point k-mesh for the density of states): 13 to 20 s each on 16 vCPUs (AMD EPYC).", "Of these, the runs added for the analysis of the shells (methods run: r²SCAN) used 3.5 vCPU-minutes.", "Of these, the runs added for the analysis of the band edges (methods run: r²SCAN) used 5.3 vCPU-minutes.", "A calculation may also rest on runs that weren't added for it."]}}